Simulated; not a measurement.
{"film": "amorphous In–Zn oxide (In:Zn = 1:1)", "defect": "one added H", "method": "Plane-wave PAW DFT in VASP 6.6.1, with the potentials In_d, Ga_d_GW, Zn, O and H, at 450 eV, in a periodic amorphous cell of about 72 metal atoms, made self-consistent at the one k-point (¼, ¼, ¼). Each run begins with a rough one in PBEsol, which in a charged cell gives a BRMIX warning, as it starts from neutral atoms. Every run is a single point at a structure that r²SCAN relaxed in our DFT code, in a cell that a learned potential had quenched. A defect's structure is a minimum from a search about one site. It needn't be the lowest there, nor its charge the stable one. The cell has one defect for about 100 O, and a uniform background cancels any charge. Its O are matched to the perfect film's by the least movement, which also names any vacant site, and a distance from the defect is from the nearest of that site and its H. r²SCAN and LAK are meta-GGAs, and HSE06 is a screened hybrid. A shift is a core electron's binding energy, as XPS sees it, less its element's mean in the perfect cell. An initial-state shift has no hole, and is that of the depth of r²SCAN's 1s level, for the metals too. A shift with the hole comes from the cost in total energy of taking an electron from one atom's O 1s, In 3d, Ga 2p or Zn 2p shell and out of the cell, while the valence electrons relax, without spin, and the atoms and the other core electrons are held. That cost less the 1s level's depth is set against its mean over eight O, or two atoms of that metal, drawn at random from the perfect cell, and the difference is added to the initial-state shift. A defect's cell is aligned with the perfect one on the levels of the half of the atoms that lie furthest from the defect. The atoms described are any hydroxyl's O, the nearest metal to any H on metal and, where electrons are trapped, the nearby metal or pair of metals whose spheres gain most s electrons in r²SCAN. Beside an H, those must also match the metals that hold the electrons in our DFT code. If that leaves no O or no metal, the most changed one is added, which is that within 4 Å whose 1s level the defect moves most, up or down. In, Ga and Zn count as bonded to O within 2.65, 2.35 and 2.5 Å, and to H within 2.45, 2.2 and 2.25, and H to O within 1.3.", "film's_making": "The film is modelled by 7 cubic, periodic and stoichiometric cells of 162 atoms, with no surface and no hydrogen of their own. A learned potential cooled each from a melt, at 10 K/ps from 1,900 to 700 K, at no pressure. 5 more of this film's cells were dropped for beginning to crystallise. r²SCAN relaxed the cells to zero pressure, though a cube keeps a shear stress of about 1 GPa, and aged them: it put a vacancy (neutral, and +2) or a proton at each O, or a hydride beside each metal atom, relaxed, undid that and relaxed again, and kept any form that was over 0.04 eV lower with no O–O or metal–metal bond. A wider search can still find lower ones. A sputtered or ALD film isn't made so, and its structure may differ.", "known_errors": "An initial-state shift can have the wrong sign beside a defect: in our first 450 or so defects, r²SCAN's hole added 0.4 to 1.0 eV at a hydroxyl, and took 0.3 to 1.0 eV from a metal with trapped electrons, 0.2 ± 0.1 from a hydride's metal and 0.1 ± 0.2 from an O beside a vacancy. Beside a charged defect that was alone, with no free carriers, the shifts would be roughly 0.2 eV higher for each positive charge and lower for each negative one, which can be 100% of them, and that isn't added. The few drawn atoms leave the zero of the shifts with a hole unsure by about 0.04 eV, or 8% of a shift of 0.5 eV. In five defects' cells, a cutoff of 600 eV or four k-points moved r²SCAN's shifts by at most 0.01 eV, or 2% of their mean size. Between gases, such shifts were within about 5% of those of PySCF with all electrons, though each metal had only two or three gases. No larger cell was tried, and no second code has repeated a film.", "lab_check": "Against hydroxyls' measured O 1s shifts in eight crystalline hydroxides and oxyhydroxides, r²SCAN's were 14% (0.16 eV) off on average, mostly too small, which passes our bar of 25%. LAK's and HSE06's were 12% off. In amorphous InGaZnO₄, ZnGa₂O₄ and ZnAl₂O₄, seven separations of O 1s from a metal's line, less the same in that metal's own oxide, were 92% (0.23 eV) off in r²SCAN, which misses that bar, though the sources themselves scatter by 0.1 to 0.3 eV. The shifts of metal–metal bonds in GaSe and InSe had the right sign and were 33% too small, but are too few for a test. No shift at a vacancy or a hydride was checked.", "series": "XPS shifts: added H atoms in amorphous In–Zn oxide (In:Zn = 1:1)", "cell": {"name": "cell 6, site 148", "atoms_with_no_defect": "In36 Zn36 O90", "side_Å": 12.78, "film's_density_g/cm³": 6.32}, "charge": "−1", "hydrogen_is": "a hydroxyl", "atoms_within_4_Å_of_the_defect_or_described_below,_by_their_numbers_in_this_cell,_xyz_in_Å": "H 162: 0.00 0.00 0.00; O 153: -0.25 -0.13 0.93; O 80: 0.29 0.04 -1.82; Zn 43: -2.21 0.43 1.12; Zn 49: 0.17 1.21 2.43; O 148: -2.24 1.40 -0.81; In 32: -1.97 -0.40 -1.93; In 12: 2.31 0.74 -1.39; O 105: -2.67 -1.22 0.05; In 5: -0.73 2.81 -0.85; In 16: 0.92 -2.07 -2.04; O 98: -0.62 2.67 1.38; In 21: 2.34 -0.45 2.05; O 106: 0.55 -3.23 -0.19; O 133: 1.35 2.72 -1.27; O 159: -1.24 -2.36 -2.19; O 140: 2.80 -1.29 -1.65; O 152: 0.88 -1.79 2.88; Zn 64: -1.24 -1.74 2.78; O 118: -1.49 0.20 3.19; In 19: -1.70 -3.18 -0.22; Zn 61: 2.70 2.21 1.39; Zn 53: 0.39 0.35 -3.91", "about_this_form": ["A wider search in r²SCAN has since found a lower form at this site and charge.", "In r²SCAN this form's highest filled level lies over the conduction edge or within 0.3 eV of it, so in a larger cell the band may take its electrons.", "Its H is bonded as at charge +1, and metals nearby trap the two further electrons. Except in Ga-rich films with no In, such forms nearly always lie over their site's form at +1 in HSE06, even with the Fermi level at the conduction edge."], "atoms": [{"line": "O 1s of atom 153", "is": "a hydroxyl's O", "neighbours_(and_how_many_O_each_metal_has)": "Zn at 2.05 Å (5 O), Zn at 2.05 Å (4 O); H at 0.974 Å", "from_the_defect_Å": 0.97, "in_the_perfect_film": "Zn at 1.97 Å (4 O), Zn at 2.01 Å (4 O), In at 2.06 Å (4 O), In at 2.36 Å (6 O)", "moved_from_there_Å": 2.11, "initial-state_shift_in_r²SCAN_eV": -0.39, "of_which_the_change_from_the_perfect_film_eV": -0.85, "shift_with_the_hole_eV": {"r²SCAN": 0.15, "LAK": 0.28, "HSE06": 0.09}}, {"line": "In 3d of atom 21", "is": "a metal with a share of the trapped electrons", "neighbours": "O at 2.14, 2.15 and 2.21 Å; nearest metal Zn at 2.75 Å", "from_the_defect_Å": 3.14, "in_the_perfect_film": "O at 2.06, 2.06, 2.10 and 2.11 Å; nearest metal In at 2.94 Å", "moved_from_there_Å": 0.52, "s_electrons_gained_in_r²SCAN": 0.13, "initial-state_shift_in_r²SCAN_eV": 0.54, "of_which_the_change_from_the_perfect_film_eV": 0.12, "shift_with_the_hole_eV": {"r²SCAN": -0.12, "LAK": -0.12, "HSE06": -0.13}}, {"line": "Zn 2p of atom 61", "is": "a metal with a share of the trapped electrons", "neighbours": "O at 1.93, 2.04 and 2.14 Å; nearest metal In at 2.77 Å", "from_the_defect_Å": 3.76, "in_the_perfect_film": "O at 1.93, 2.00, 2.01 and 2.05 Å; nearest metal Zn at 3.02 Å", "moved_from_there_Å": 0.23, "s_electrons_gained_in_r²SCAN": 0.04, "initial-state_shift_in_r²SCAN_eV": 1.01, "of_which_the_change_from_the_perfect_film_eV": 0.77, "shift_with_the_hole_eV": {"r²SCAN": 0.41, "LAK": 0.35, "HSE06": 0.39}}], "other_atoms_within_4_Å": {"columns": "the atom (and its neighbours), its distance from the defect in Å, its initial-state shift in r²SCAN, and the change in that from the perfect film, in eV", "rows": ["O 80 (In3Zn) 1.84 -0.20 0.14", "Zn 43 (5 O, was 4 O) 2.51 -0.02 -0.42", "Zn 49 (4 O) 2.72 0.49 0.20", "O 148 (In2Zn2) 2.76 0.14 -0.12", "In 32 (6 O) 2.79 -0.30 0.10", "In 12 (5 O, was 6 O) 2.80 0.30 0.36", "O 105 (In2Zn2) 2.93 -0.28 -0.27", "In 5 (5 O) 3.03 -0.19 0.05", "In 16 (6 O) 3.04 -0.22 0.01", "O 98 (In2Zn2) 3.07 -0.21 -0.13", "O 106 (In3Zn) 3.28 -0.40 -0.03", "O 133 (In4) 3.29 -0.05 0.13", "O 159 (In4) 3.45 -0.15 0.02", "O 140 (In3) 3.50 -0.36 0.14", "O 152 (In2Zn2) 3.50 -0.10 -0.41", "Zn 64 (5 O) 3.51 -0.19 -0.11", "O 118 (InZn3) 3.52 -0.25 -0.53", "In 19 (6 O) 3.61 -0.04 0.06", "Zn 53 (5 O) 3.95 -0.03 0.12"]}, "initial-state_shifts_in_r²SCAN_of_the_cell's_89_O_other_than_a_hydroxyl's": {"mean_change_from_the_perfect_film_of_the_10_within_4_Å_eV": -0.1, "greatest_eV": {"here": 0.67, "at_the_same_sites_in_the_perfect_film": 0.5}, "number_over_+0.8_eV": {"here": 0, "at_the_same_sites_in_the_perfect_film": 0}}, "rough_addition_to_the_shifts_beside_the_defect_if_it_were_alone,_with_no_background_or_free_carriers,_as_a_point_charge_in_the_film's_calculated_static_permittivity_eV": -0.18, "mean_seconds_for_one_hole_on_16_vCPUs,_with_the_last_two_starting_from_r²SCAN's_orbitals": {"the start in PBEsol": 209, "r²SCAN": 452, "LAK": 526, "HSE06": 1947}, "run_times": ["r²SCAN ground state, with core levels and field gradients, in VASP, 2 runs (162 to 163 atoms): 517 to 587 s each on 16 vCPUs (AMD EPYC, Intel Xeon).", "single points with a core hole in r²SCAN, then LAK, then HSE06, in VASP, 3 runs (163 atoms): 3,050 to 3,186 s each on 16 vCPUs (AMD EPYC, Intel Xeon).", "LAK ground state, with core levels and field gradients, in VASP (163 atoms): 718 s on 16 vCPUs (Intel Xeon).", "HSE06 ground state, with core levels and field gradients, in VASP (163 atoms): 3,339 s on 16 vCPUs (AMD EPYC)."]}